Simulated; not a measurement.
{"formula": "BaO", "space_group": "Fm-3m", "property": "a U for most anions' p and metals' d shells, and the gap", "method": {"name": "ACBN0, starting from the crystal as relaxed in r²SCAN", "program": "Octopus 16.4; Quantum ESPRESSO 7.5", "run_in": "PBEsol+U by ACBN0", "as_run": ["Octopus calculated a U, less its J, for each shell below, from its own orbitals and occupations by ACBN0, self-consistently in PBEsol, without spin or spin–orbit coupling and with no atom moved."], "by_quantity": ["band gap: PBEsol with ACBN0's U's"], "in_general": "ACBN0 gives most anions' p shells and most metals' filled or filling d shells a U, from their Hartree–Fock energy, self-consistently in PBEsol without spin–orbit coupling. Its orbitals aren't orthogonalised, which can change gaps by 1 eV. A magnet starts from its ground state's order, and its orbitals' states aren't searched. On 67 crystals, four magnetic, our tests missed measured gaps by 0.5 eV on average, and by up to 2.4. Octopus calculates the U's and the bands, and Quantum ESPRESSO checks the gap with the same U's. Our own scripts read the gaps from them."}, "notes": ["Octopus calculated a U, less its J, for each shell below, from its own orbitals and occupations by ACBN0, self-consistently in PBEsol, without spin or spin–orbit coupling and with no atom moved.", "Hubbard U: O 2p 7.36 eV. No other shell gets one. A state counts towards a U by its share on that shell, so the U is smaller, often by half, where the shell's band mixes with another.", "The band edges were sought on the k-mesh, and at the ground state's own edges and nearest valleys."], "structure": {"cell": {"a": 5.544}, "sites": [["Ba", "4a", 0, 0, 0], ["O", "4b", 0.5, 0.5, 0.5]], "relaxed_in": "r²SCAN", "starting_structure": "a measured one from the Crystallography Open Database"}, "values": {"band_gap_by_ACBN0_in_eV": 3.73, "mean_U_of_the_most_electronegative_anion's_p_shell_by_ACBN0_in_eV": 7.4}, "notes_on_the_results": {"notes": ["Band gap: those U's give 3.73 eV (Quantum ESPRESSO, which checks it, gives 3.76 eV). It is direct. In plain PBEsol, on the same structure, the gap is 1.91 eV."]}, "run_times": {"this_calculation": ["Octopus, PBEsol ACBN0 self-consistent DFT+U ground state with a second run without U (2 atoms, 4×4×4 k-mesh, 24×24×24 real-space grid): 61 s on 16 vCPUs (AMD EPYC)."]}}